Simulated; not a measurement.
{"formula": "FeNiP", "space_group": "P-62m", "property": "surface energy and work function", "of": {"face": "(0 0 0 1)", "terminations": ["Fe3P, with Ni3P2 at 1.73 Å beneath it as cut", "Ni3P2, with Fe3P at 1.73 Å beneath it as cut"]}, "method": {"name": "r²SCAN on a slab", "program": "dft", "known_error": "In our r²SCAN tests on four faces of Fe and Ni, work functions were 0.25 to 1.0 eV too low, and Fe's mean surface energy matched measurement; other magnets' are untested."}, "notes": ["The slab was started in the crystal's magnetic order, and no other was tried at the face.", "The surface stress is rough: in our test on one face of a metal, it went from 0.8 to 1.9 N/m with the mesh and the thickness.", "The moments are sizes, for each element's outermost atoms, however deep those lie. Each is within a sphere whose radius is about 0.4 of its atom's shortest bond, so a change in that bond at the face changes the value by that alone.", "The slab's two sides differ, so its energy and stress are their means, and any pair of numbers is in the order of the terminations.", "The slab is bare and stoichiometric. A learned potential (PET-OMat) chose its cut and starting positions, from which r²SCAN relaxed it, with its middle held. A reconstruction may have been missed, and no other thickness was tried.", "The remaining notes are on the crystal's structure and ground state.", "A real form can lie above another if it is made at high pressure or temperature. DFT can also misrank two forms, as r²SCAN puts rutile above anatase, and hcp Co above bcc.", "r²SCAN puts the magnetic metals Cr, Fe and Co too low in energy beside many of their compounds, so one that has been made can seem unstable, most of all where that element is among its competing phases.", "r²SCAN can give a metal moments that are too large, or that the real one lacks, and can choose the wrong order."], "caution": "The crystal's structure or ground state is in some doubt; see the notes after the results.", "values": {"mean_surface_energy_J_per_m2": 1.69, "work_function_eV": [4.35, 5.03], "mean_tensile_surface_stress_averaged_over_directions_N_per_m": 1.0, "outer_atoms_move_out_from_slab_middle_A": [{"Fe": -0.16, "P": 0.13}, {"Ni": -0.12, "P": 0.01}], "moment_within_spheres_of_topmost_atoms_μB": [{"Fe": 2.77}, {"Fe": 2.64}], "their_moment_within_spheres_in_the_crystal_μB": [{"Fe": 2.59}, {"Fe": 2.59}]}, "structure": {"cell": {"a": 5.809, "c": 3.464}, "sites": [["Fe", "3f", 0.4056, 0, 0], ["Ni", "3g", 0.7452, 0, 0.5], ["P", "1a", 0, 0, 0], ["P", "2d", "1/3", "2/3", 0.5]], "relaxed_in": "r²SCAN", "starting_structure": "a calculated one from the Materials Project", "slab": {"atoms": 54, "thickness_A": 10.4, "surface_cell": {"a": 5.83, "b": 10.03, "gamma": 90.0}}}, "ground_state": {"method": "r²SCAN", "program": "dft", "energy_above_hull_meV_per_atom": 12, "magnetic_order": "antiferromagnetic"}, "notes_on_the_results": {"notes": ["The cut breaks 30.8 Fe–Ni (2.62 to 2.71 Å), 20.5 Fe–P (2.46 to 2.49 Å) and 10.3 Ni–P (2.27 to 2.29 Å) bonds per nm², for the two new faces together.", "The remaining notes are on the crystal's structure and ground state.", "The crystal lies 12 meV per atom above another structure of this formula, one built by analogy with a form of FeCoP, in space group Pnma.", "In its magnetic order, a distortion strains the crystal by up to 0.4% and shifts atoms by up to 0.02 Å, which is averaged out in the structure that is given."]}, "run_times": {"this_property": ["The learned potential PET-OMat, first guess at the structure, which DFT may not use (18 atoms): 13 s on 4 vCPUs (Intel Xeon).", "The learned potential PET-OMat, screening and relaxations of candidate slabs, 3 runs (at most 96 atoms): from 63 s (1 face) to 3.5 min (9 faces) on 16 vCPUs (AMD EPYC), summing to 5.8 min.", "r²SCAN relaxation in a fixed cell, 3 runs (spin-polarised, cell with vacuum, 5 steps): from 2.1 min (54 atoms, 28 k-points) to 3.4 min (90 atoms, 16 k-points) on 16 vCPUs (AMD EPYC), summing to 8.0 min.", "r²SCAN single point, 6 runs (spin-polarised): from 47 s (18 atoms, 1,120 k-points) to 5.0 min (90 atoms, 36 k-points, cell with vacuum) on 16 vCPUs (AMD EPYC), summing to 13 min.", "Together these used 7.1 vCPU-hours.", "These runs were for 3 cuts of its faces together."]}}